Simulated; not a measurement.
{"formula": "BaMn3(PO4)3", "space_group": "Imma", "property": "surface energy and band edges", "of": {"face": "(0 1 0)", "termination": "half a plane of O, with half a plane of BaPO2 at 1.26 Å, half a plane of O at 2.52 Å and MnO2 at 2.92 Å beneath it as cut"}, "method": {"name": "r²SCAN on a slab, with HSE06 for the band edges that are marked so", "program": "dft", "known_error": "Magnets with a gap are untested, and on ten faces of other crystals ionisation energies were on average 0.8 eV too low in r²SCAN and 0.4 eV off in HSE06, and up to 1.7 and 1.1 too low."}, "notes": ["The slab was started in the crystal's magnetic order, and no other was tried at the face.", "The band edges given are the crystal's own.", "The surface stress is rough: in our test on one face of a metal, it went from 0.8 to 1.9 N/m with the mesh and the thickness.", "The moments are sizes, for each element's outermost atoms, however deep those lie. Each is within a sphere whose radius is about 0.4 of its atom's shortest bond, so a change in that bond at the face changes the value by that alone.", "The cut isn't flat, but goes round some atoms.", "The cut breaks 8.6 Mn–O (2.14 to 2.22 Å) and 5.7 Ba–O (2.78 Å) bonds per nm², for the two new faces together.", "The slab's atoms weren't shaken in DFT, so any distortion that orders the orbitals at the face may have been missed. In our tests with a U on six faces whose ions have a choice of orbitals, shaking lowered two surface energies, by 12 and 23%.", "The slab is bare and stoichiometric. A learned potential (PET-OMat) chose its cut and starting positions, from which r²SCAN relaxed it, with its middle held. A reconstruction may have been missed.", "The remaining notes are on the crystal's structure and ground state.", "r²SCAN can choose the wrong magnetic order, or give one to a crystal that really has none."], "caution": "Some of these results are doubtful; see the notes after them.", "structure": {"cell": {"a": 10.431, "b": 13.907, "c": 6.717}, "sites": [["Ba", "4e", 0, 0.25, 0.3884], ["Mn", "4a", 0, 0, 0], ["Mn", "8g", 0.25, 0.6319, 0.25], ["P", "4e", 0, 0.25, 0.9008], ["P", "8g", 0.25, 0.0702, 0.25], ["O", "8h", 0, 0.1593, 0.0279], ["O", "8i", 0.1185, 0.25, 0.7593], ["O", "16j", 0.1385, 0.003, 0.7993], ["O", "16j", 0.212, 0.1305, 0.4293]], "relaxed_in": "r²SCAN", "starting_structure": "a measured one from the Crystallography Open Database", "slab": {"atoms": 152, "thickness_A": 27.8, "surface_cell": {"a": 6.72, "b": 10.43, "gamma": 90.0}}}, "values": {"surface_energy_J_per_m2": 0.61, "ionisation_energy_eV": 5.47, "electron_affinity_eV": 5.3, "ionisation_energy_hse06_eV": 6.76, "electron_affinity_hse06_eV": 5.5, "work_function_eV": 5.28, "gap_at_face_eV": 0.0, "tensile_surface_stress_averaged_over_directions_N_per_m": 1.3, "outer_atoms_move_out_from_slab_middle_A": {"O": -0.19}, "moment_within_spheres_of_topmost_atoms_μB": {"Mn": 3.89}, "their_moment_within_spheres_in_the_crystal_μB": {"Mn": 4.17}}, "ground_state": {"method": "r²SCAN", "program": "dft", "energy_above_hull_meV_per_atom": 0, "magnetic_order": "antiferromagnetic"}, "notes_on_the_results": {"notes": ["The slab has no gap. That may be because its faces have states of their own, but also because its d or f electrons have filled other orbitals than in the crystal, so all its values are doubtful.", "HSE06 was run on a mesh that is coarse for a slab with no gap, so its band edges are less sure.", "In r²SCAN+U (U = 1.7 eV on Mn) the crystal has a gap of 0.34 eV. Here it's relaxed and cut without the U, which our slabs keep only for closed shells, or for magnets with a clear gap. The slab's d or f electrons may still have settled in other orbitals than the crystal's, which isn't checked directly.", "The remaining notes are on the crystal's structure and ground state.", "Without a U, the gap in r²SCAN of a compound with moments on an open d shell can be several times too narrow."]}, "run_times": {"this_property": ["The learned potential PET-OMat, first guess at the structure, which DFT may not use (76 atoms): 18 s on 4 vCPUs (AMD EPYC).", "The learned potential PET-OMat, screening and relaxations of candidate slabs, 6 runs: from 9 s (at most 96 atoms) to 14 min (at most 200 atoms, 5 faces) on 16 vCPUs, summing to 30 min.", "r²SCAN relaxation in a fixed cell, 5 runs (spin-polarised, cell with vacuum): from 4.0 min (76 atoms, 12 k-points, 7 steps) to 21 min (152 atoms, 8 k-points, 7 steps) on 16 vCPUs, summing to 54 min.", "r²SCAN relaxation in a fixed cell, 4 runs (spin-polarised, cell with vacuum): from 10 min (152 atoms, 24 k-points, 5 steps) to 26 min (228 atoms, 18 k-points, 11 steps) on 32 vCPUs, summing to 67 min.", "r²SCAN single point, 12 runs (spin-polarised): from 53 s (76 atoms, 50 k-points) to 26 min (152 atoms, 24 k-points, cell with vacuum) on 16 vCPUs (Intel Xeon), summing to 77 min.", "r²SCAN single point, 6 runs (spin-polarised, cell with vacuum): from 13 min (152 atoms, 36 k-points) to 39 min (228 atoms, 36 k-points) on 32 vCPUs, summing to 2.2 h.", "HSE06 single point with band energies (76 atoms, 4 k-points, bands at 2 k-points, spin-polarised): 1.9 min on 32 vCPUs (Intel Xeon).", "r²SCAN single point with band energies, 2 runs (76 atoms, bands at 1 k-point, spin-polarised): 23 s (12 k-points) and 34 s (45 k-points) on 16 vCPUs (Intel Xeon).", "HSE06 single point (76 atoms, 6 k-points, spin-polarised, cell with vacuum): 14 min on 16 vCPUs (Intel Xeon).", "HSE06 single point, 2 runs (152 atoms, spin-polarised, cell with vacuum): 19 min (4 k-points) and 26 min (6 k-points) on 32 vCPUs (Intel Xeon).", "Together these used 177 vCPU-hours.", "These runs were for 5 cuts of its faces together."]}}